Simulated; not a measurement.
{"formula": "Ti4Ta3Nb4", "space_group": "C2/m", "property": "magnetic ground state among collinear orders", "method": {"name": "r²SCAN", "program": "dft", "known_error": "On metals with no moment on V to Ni or in an f shell in our tests, it told rightly whether a magnet has a net moment or is an antiferromagnet in 4 of 7, gave moments to 7 of 18 that have no magnetic order, and made weak magnets' moments several times too large. Its competing phases and elements may have used any of our builds. Put on one zero, their energies agreed within 0.13 meV per atom in nine of ten, but about one magnetic run in fifty ended in another state."}, "notes": ["The moments are spins alone, and a site's is that within a sphere whose radius is about 0.4 of its atom's shortest bond.", "A label such as Ti1 counts that element's sites, in the structure's order.", "The values with spin–orbit coupling rest on a further run, with no atom moved and the spins started along c. All the others leave it out."], "caution": "Some of these results are doubtful; see the notes after them.", "values": {"magnetic_order": "antiferromagnetic", "kind_of_order_is_decided_in_this_method": true, "net_moment_μB_per_formula_unit": 0.0, "site_moments_μB": {"Ti1": [0.39, -0.39], "Ti2": [0.47, -0.47], "Ta1": [0.12, -0.12], "Ta2": [0.16, -0.16], "Nb1": [0.14, -0.14], "Nb2": [0.09, -0.09]}, "with_spin_orbit": {"sizes_of_spin_moments_μB": {"Ti": 0.41, "Ta": 0.14}}, "without_it_on_the_same_k_points": {"sizes_of_spin_moments_μB": {"Ti": 0.42, "Ta": 0.14}}, "list_of_orders": [{"order": "the ground state's order (spins opposed in all of the Ti1–Ti1 pairs at 2.84 Å, none of the Ti2–Ti2 pairs at 2.94 Å and all of the Ti1–Ti1 pairs at 5.48 Å)", "energy_meV_per_magnetic_atom": -2.5}, {"order": "spins opposed in all of the Ti1–Ti1 pairs at 2.84 Å, none of the Ti2–Ti2 pairs at 2.94 Å and none of the Ti1–Ti1 pairs at 5.48 Å (0.2 μB on Ti)", "energy_meV_per_magnetic_atom": -1.7}, {"order": "no moments", "energy_meV_per_magnetic_atom": 0}]}, "structure": {"cell": {"a": 29.709, "b": 4.593, "c": 2.868, "beta": 94.46}, "sites": [["Ti", "4i", 0.0914, 0, 0.7009], ["Ti", "4i", 0.2739, 0, 0.2077], ["Ta", "2a", 0, 0, 0], ["Ta", "4i", 0.3633, 0, 0.8731], ["Nb", "4i", 0.1821, 0, 0.4493], ["Nb", "4i", 0.4544, 0, 0.6396]], "relaxed_in": "r²SCAN", "starting_structure": "a calculated one from the Alexandria database"}, "ground_state": {"method": "r²SCAN", "program": "dft", "energy_above_hull_meV_per_atom": 43}, "notes_on_the_results": {"notes": ["By their coarse meshes of k-points, the list's energies can be several meV off.", "Spins are opposed in all of the Ti1–Ti1 pairs at 2.87 Å and in all of the Ti2–Ti2 pairs at 2.87 Å. The spins form (001) layers 1.4 Å apart, two up and two down. DFT often gives a metal weak moments that the real one lacks, so this one's may not be real.", "This is the lowest state found from 15 collinear starts. The list's distances and energies, per Ti, are from rougher runs with fewer k-points, on the structure relaxed from parallel spins. With the two compared states relaxed and with the full k-points, this state lies 5.2 meV per Ti below the state without moments."]}}